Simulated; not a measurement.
{"formula": "BaInAs", "space_group": "P3m1", "property": "spontaneous polarisation and its reversal", "method": {"name": "r²SCAN+rVV10, with a search for a non-polar structure from which the Berry phase could be followed, at 0 K", "program": "The DFT code, with our own scripts for that search", "known_error": "In our tests on eight crystals a second program repeated the reference's energy within about 4 meV per atom, but those references all had sound paths to their crystals, and lay less than 200 meV per atom above them."}, "notes": ["The reference was relaxed with its symmetry held, and is given with its own axes, origin and order of sites.", "References were sought only in the crystal's primitive cell. An antipolar order that needs a larger cell wasn't tried, and could lie far lower, even below the crystal."], "caution": "Some of these results are doubtful; see the notes after them.", "values": {"spontaneous_polarisation_μC_per_cm2": null, "switching_barrier_upper_bound_meV_per_atom": null, "polar_well_depth_upper_bound_meV_per_atom": null, "ideal_switching_field_upper_bound_MV_per_cm": null, "reference_energy_above_the_crystal_meV_per_atom": 111, "reference_structure": {"space_group": "P-6m2", "cell": {"a": 4.843, "c": 4.589}, "sites": [["Ba", "1a", 0, 0, 0], ["In", "1d", "1/3", "2/3", 0.5], ["As", "1f", "2/3", "1/3", 0.5]]}}, "structure": {"cell": {"a": 4.465, "c": 5.633}, "sites": [["Ba", "1a", 0, 0, 0], ["In", "1b", "1/3", "2/3", 0.4386], ["As", "1c", "2/3", "1/3", 0.6499]], "relaxed_in": "r²SCAN+rVV10", "starting_structure": "a calculated one from the Alexandria database"}, "ground_state": {"method": "r²SCAN+rVV10", "program": "dft", "energy_above_hull_meV_per_atom": 113, "magnetic_order": "none"}, "notes_on_the_results": {"notes": ["No polarisation or barrier is given. The reference is a non-polar structure halfway to the reversed crystal, but it has no gap, or one under 0.15 eV, in r²SCAN+rVV10 (whose gaps are usually too narrow). Each atom is taken straight to a nearby place of its kind in the reversed copy, so routes on which a group turns far, and most on which layers slide, aren't tried.", "With no path to it, a reference this high says little of how firmly the crystal is polar, and no depth is given for the polar well.", "The search went on to far references, which take a large shear, or a shift of over 1.2 Å for some atom or 0.56 Å as a root mean square, but any that DFT was given couldn't be relaxed, or changed too far as it relaxed.", "The remaining notes are on the crystal's structure and ground state.", "The crystal lies 113 meV per atom above another structure of this formula, one from OQMD in space group Pnma.", "At its size, the gap in r²SCAN+rVV10 is typically 20 to 40% too narrow, by our tests, and can be under half the real one."]}, "run_times": {"this_property": ["r²SCAN+rVV10 relaxation, 3 runs (3 atoms): from 17 s (245 k-points, 8 steps) to 77 s (192 k-points, 20 steps) on 4 vCPUs (Intel Xeon), summing to 1.9 min.", "r²SCAN+rVV10 relaxation, 3 runs (3 atoms): from 6 s (320 k-points, 5 steps) to 35 s (1,800 k-points, 4 steps) on 16 vCPUs, summing to 49 s.", "Together these used 20 vCPU-minutes."]}}